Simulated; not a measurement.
{"formula": "BaYMnTe4", "space_group": "P2_1/m", "property": "orbital make-up of the electronic states", "method": {"name": "r²SCAN+rVV10, with Löwdin's projections of the states", "program": "our DFT code", "known_error": "In our tests on 61 crystals, our DFT code and VASP agreed within 0.05 eV on a centre and 1 point on a share nine times in ten, but another choice of orbitals often changes a share by 10 to 60% of itself, and typically moves a centre by 0.1 eV, or by 0.3 for an early metal's d and 0.7 for a metal's p."}, "notes": ["Our DFT code projects the states on free atoms' orbitals, made orthogonal by Löwdin's method, and our own script averages over energy, so counts and shares are approximate.", "A shell's centre is the mean energy of the middle 80% of its filled states, over all its element's atoms, and its marks are the means around their 10% and 90% points. Its count includes its share of the bonds, so a formally empty shell has one too.", "Energies are from the valence-band top, and states are counted down to −12 eV, or −17 for Ba 5p, Y 4d, Te 5s and Te 5p. A shell may have gaps between its marks, so its centre is a mean and needn't be a level. Weight in a distant band can pull a mark far out, and the centre too.", "The shares of the highest filled and the lowest empty state are means over any states that are degenerate with them. Those within 0.3 eV can differ, since a flatter band nearby can outweigh that state.", "The rest of the states lies in shells that aren't named, such as most elements' outer s, or in no orbital, as between the atoms. Most metals' empty p shells aren't projected on, so their neighbours' counts and shares take in part of that weight.", "The empty d shell of Ba is projected on for the shares, and not for the counts.", "The d shells of Ba and Y are wide enough to take in part of the neighbours' states, so their weight in the filled states can be too high.", "These states are calculated without spin–orbit coupling, which would split Ba 5p and Te 5p, and could mix or swap the make-up of the band edges.", "The remaining notes are on the crystal's structure and ground state.", "The ground state leaves out spin–orbit coupling, which may narrow or close its gap.", "Without a U, the gap in r²SCAN+rVV10 of a compound with moments on an open d shell can be several times too narrow.", "r²SCAN+rVV10 can choose the wrong magnetic order, or give one to a crystal that really has none."], "caution": "The crystal's structure or ground state is in some doubt; see the notes after the results.", "values": {"filled_shells": {"Ba 5p": {"electrons_per_atom": 6.0, "centre_eV": -13.72, "lower_mark_eV": -13.8, "upper_mark_eV": -13.1}, "Y 4d": {"electrons_per_atom": 1.9, "centre_eV": null, "lower_mark_eV": null, "upper_mark_eV": -1.1}, "Mn 3d": {"electrons_per_atom": 5.5, "centre_eV": -3.34, "lower_mark_eV": -4.3, "upper_mark_eV": -1.4}, "Te 5s": {"electrons_per_atom": 1.8, "centre_eV": -10.98, "lower_mark_eV": -12.1, "upper_mark_eV": -9.0}, "Te 5p": {"electrons_per_atom": 4.8, "centre_eV": -2.56, "lower_mark_eV": -4.4, "upper_mark_eV": -1.0}}, "shares_within_0.3_eV_of_the_valence_band_top_percent": {"Te 5p": 71, "Mn 3d": 13, "Y 4d": 6, "Te 5s": 4, "Ba 5d": 2, "the rest": 4}, "shares_within_0.3_eV_of_the_conduction_band_bottom_percent": {"Te 5p": 63, "Mn 3d": 19, "Y 4d": 8, "Te 5s": 2, "Ba 5d": 2, "the rest": 6}, "shares_of_the_highest_filled_state_percent": {"Te 5p": 70, "Mn 3d": 11, "Y 4d": 9, "Te 5s": 4, "Ba 5d": 1, "the rest": 4}, "shares_of_the_lowest_empty_state_percent": {"Te 5p": 69, "Mn 3d": 13, "Y 4d": 7, "Te 5s": 3, "Ba 5d": 2, "the rest": 5}}, "structure": {"cell": {"a": 7.649, "b": 6.552, "c": 9.522, "beta": 107.76}, "sites": [["Ba", "2e", 0.242, 0.25, 0.0576], ["Y", "2e", 0.2659, 0.25, 0.5637], ["Mn", "2e", 0.7415, 0.25, 0.6786], ["Te", "2e", 0.5589, 0.25, 0.3978], ["Te", "2e", 0.5676, 0.25, 0.8762], ["Te", "4f", 0.0222, 0.5092, 0.7192]], "relaxed_in": "r²SCAN+rVV10", "starting_structure": "a calculated one from the Alexandria database"}, "ground_state": {"method": "r²SCAN+rVV10", "program": "our DFT code", "energy_above_hull_meV_per_atom": 75, "magnetic_order": "antiferromagnetic"}, "notes_on_the_results": {"notes": ["Part of Y 4d lies far down, among the s bands, which pull its lower mark down to −9.2 eV, and can pull its centre too, which comes out at −2.94 eV, so neither is given as a value.", "The highest energy at which Ba 5p holds most of the states is −13.54 eV, and the next band begins 1.05 eV above that.", "The remaining notes are on the crystal's structure and ground state.", "In its magnetic order, a distortion strains the crystal by up to 1.0% and shifts atoms by up to 0.10 Å, which is averaged out in the structure that is given."]}, "run_times": {"this_property": ["Our DFT code, r²SCAN+rVV10 single point with density of states, 2 runs (28 atoms, 3×3×3 k-mesh, 6×6×6 k-mesh for the density of states, spin-polarised): 4.3 to 4.5 min each on 16 vCPUs (AMD EPYC).", "Of these, the runs added for the analysis of the shells (methods run: r²SCAN+rVV10) used 71 vCPU-minutes.", "Of these, the runs added for the analysis of the band edges (methods run: r²SCAN+rVV10) used 70 vCPU-minutes.", "A calculation may also rest on runs that weren't added for it."]}}